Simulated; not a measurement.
{"formula": "RbTbIn2I6", "space_group": "R3", "property": "relaxed structure and formation energy", "method": {"name": "r²SCAN+rVV10", "program": "our DFT code"}, "notes": ["A learned potential took the relaxation's first steps, and DFT finished it. No distortion of lower symmetry was looked for, except any that an order of spins or orbitals brings, so the crystal may be unstable against one.", "The hull is built from a list of measured and predicted phases of these elements, in the same method. Most of those were relaxed by a learned potential and then loosely by DFT, which in a few left the potential's cell as it was.", "A label such as In1 counts that element's sites, in the structure's order.", "Our list of phases has no other structure of this formula, so none was compared.", "Tb is calculated as trivalent, with its 4f electrons held in the core, so their moment and levels are left out. Its PAW file is pslibrary's, regenerated with an added f projector that was set by agreement with VASP.", "Holding 4f in the core leaves false steps in formation energy from one lanthanide to the next. The energy above the hull mostly cancels these steps. A frozen 4f shell overstates the lanthanides' contraction. In our r²SCAN tests against measured cells, insulators' volumes were typically 2% too large with Pr or Nd and 1 to 2% too small with Dy to Tm, against 0.5% too large with Y, La or Lu.", "The gap in r²SCAN+rVV10 is usually too narrow, but the 4f levels that are left out, above all Pr's and Tb's, can really lie inside a wide gap, and make the real one narrower still."], "caution": "Some of these results are doubtful; see the notes after them.", "structure": {"cell": {"a": 8.631, "c": 21.323}, "sites": [["Rb", "3a", 0, 0, 0], ["Tb", "3a", 0, 0, 0.4821], ["In", "3a", 0, 0, 0.2785], ["In", "3a", 0, 0, 0.7996], ["I", "9b", 0.0238, 0.7349, 0.3928], ["I", "9b", 0.0368, 0.3086, 0.5601]], "relaxed_in": "r²SCAN+rVV10", "before_relaxation": {"source": "a calculated one from the Alexandria database", "space_group": "R3", "cell": {"a": 8.663, "c": 22.924}, "sites": [["Rb", "3a", 0, 0, 0], ["Tb", "3a", 0, 0, 0.49], ["In", "3a", 0, 0, 0.298], ["In", "3a", 0, 0, 0.8083], ["I", "9b", 0.015, 0.7288, 0.4061], ["I", "9b", 0.0216, 0.3056, 0.562]]}}, "values": {"formation_energy_eV_per_atom": -1.149, "energy_above_hull_meV_per_atom": 63, "band_gap_eV": 2.65, "gap_is_direct": false, "least_direct_gap_eV": 2.72, "density_g_per_cm3": 4.47, "volume_Å3_per_atom": 45.86, "magnetic_order_without_4f_moments": "none", "dimensions_of_bonding": 3, "is_polar": true, "nearest_neighbours_Å": {"Tb–I": 3.02, "In–I": 3.39, "Rb–I": 3.53}, "neighbours": {"Rb": "6 I (3 at 3.53 and 3 at 3.65 Å) [RbI₆ octahedron, angles 80 to 108°]", "Tb": "6 I (3 at 3.02 and 3 at 3.06 Å) [TbI₆ octahedron, angles 85 to 97°]", "In1": "6 I (3 at 3.42 and 3 at 3.49 Å) [InI₆ octahedron, angles 75 to 110°]", "In2": "6 I (3 at 3.39 and 3 at 3.49 Å) [InI₆ octahedron, angles 73 to 100°]", "I1": "1 Tb at 3.06 Å, 2 In at 3.39 and 3.42 Å and 1 Rb at 3.53 Å", "I2": "1 Tb at 3.02 Å, 2 In at 3.49 Å and 1 Rb at 3.65 Å"}, "lowest_mixture_of_other_formulas": [{"formula": "InI", "space_group": "Cmcm", "share_of_atoms": 0.4, "formation_energy_eV_per_atom": -0.522, "structure_is_from": "the Materials Project"}, {"formula": "Rb2TbI5", "space_group": "Pnma", "share_of_atoms": 0.4, "formation_energy_eV_per_atom": -1.697, "structure_is_by_analogy": true}, {"formula": "TbI3", "space_group": "R-3", "share_of_atoms": 0.2, "formation_energy_eV_per_atom": -1.622, "structure_is_by_analogy": true}], "energy_above_that_mixture_meV_per_atom": 63}, "notes_on_the_results": {"notes": ["The crystal's relaxation moved far from the starting structure.", "Through its 6 I, Tb shares a face with 1 In, edges with 3 In, and corners with 3 In. Through its 6 I, In1 shares a face with 1 Tb, and corners with 3 Tb and 6 In (In–I–In 115 to 140°). Through its 6 I, In2 shares edges with 3 Tb, and corners with 6 In (In–I–In 115 to 140°). That count leaves out Rb.", "The formation energy is relative to bcc Rb, hcp Tb (taken without spin, though weak 5d moments would lower that metal by about 20 meV per atom in r²SCAN with 4f frozen), fcc In and solid I₂.", "No moments survive from a start with parallel spins.", "The band gap is indirect, from Γ to the zone-boundary point k = (0.5, 0, 0.5). The least direct gap lies at a point near k = (0, 0, 0.2). The calculation leaves out spin–orbit coupling, which may narrow its gap. In our tests on 207 iodides, it took 0.2 eV off the gap in the median, and up to 0.5. Here k is in the reciprocal axes of the conventional cell.", "A further run with spin–orbit coupling gave no result, since in it the electrons did not reach self-consistency."], "on_the_method": {"known_error": "On compounds with a large volume per atom in our tests, it missed measured formation enthalpies by 0.06 eV per atom and volumes by 1.7% on average. Its competing phases and elements may have used any of our builds. Put on one zero, their energies agreed within 0.13 meV per atom in nine of ten, but about one magnetic run in fifty ended in another state."}}, "run_times": {"relaxation_and_ground_state": ["The learned potential PET-OMat, first guess at the structure, which DFT may not use (10 atoms): 12 s on 4 vCPUs (AMD EPYC).", "Our DFT code, r²SCAN+rVV10 single point (10 atoms, 25 k-points, spin-polarised): 48 s on 4 vCPUs (Intel Xeon).", "Our DFT code, r²SCAN+rVV10 relaxation, 3 runs (10 atoms): from 13 s (3×3×3 k-mesh, 5 steps) to 52 s (25 k-points, 8 steps) on 16 vCPUs (Intel Xeon), summing to 83 s.", "Our DFT code, r²SCAN+rVV10 single point with band energies (10 atoms, 3×3×3 k-mesh, bands at 44 k-points): 6 s on 16 vCPUs (AMD EPYC).", "Our DFT code, r²SCAN+rVV10 single point with band energies, 2 runs (10 atoms, 3×3×3 k-mesh): 9 s (bands at 7 k-points) and 74 s (bands at 25 k-points) on 4 vCPUs."]}}